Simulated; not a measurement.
{"formula": "Li2HgMnBr6", "space_group": "R3", "property": "refractive index and optical absorption", "method": {"name": "r²SCAN+U+rVV10 by independent particles, moved to HSE06's gap, without excitons, local fields, phonons or spin–orbit coupling", "program": "dft", "known_error": "We have no test on magnets, and in our tests on 54 other crystals with direct gaps over 1.2 eV, it missed the refractive index measured below the gap by 3% on average."}, "notes": ["In a magnet one shift for all transitions is crude, and those within an ion's own shell, which colour many such crystals, are missing. If p, d or f levels of Hg form a band edge, spin–orbit coupling mixes them, which can brighten a weak or forbidden transition, though not one that parity forbids.", "The onsets share the error of HSE06's gap. We have no test on such magnets, and in our tests on 44 magnetic insulators of 3d metals HSE06 missed the measured gap by 0.7 eV on average.", "The remaining notes are on the crystal's structure and ground state.", "In our tests on five chlorides and bromides, the gap in r²SCAN with a U was up to 1.5 eV too narrow.", "r²SCAN+U+rVV10 can choose the wrong magnetic order, or give one to a crystal that really has none."], "caution": "Some of these results are doubtful; see the notes after them.", "structure": {"cell": {"a": 6.805, "c": 18.624}, "sites": [["Li", "3a", 0, 0, 0], ["Li", "3a", 0, 0, 0.4884], ["Hg", "3a", 0, 0, 0.1934], ["Mn", "3a", 0, 0, 0.6841], ["Br", "9b", 0.0122, 0.3456, 0.7525], ["Br", "9b", 0.0211, 0.7024, 0.5881]], "relaxed_in": "r²SCAN+U+rVV10 (U = 1.7 eV on Mn)", "starting_structure": "a calculated one from the Alexandria database"}, "values": {"refractive_index_at_long_wavelengths": 2.07, "electronic_permittivity": 4.26, "refractive_index_at_589_nm": 2.17, "refractive_index_at_589_nm_by_polarisation": {"across c": 2.18, "along c": 2.16}, "birefringence_at_long_wavelengths": 0.018, "birefringence_at_589_nm": 0.013, "abbe_number": null, "onset_of_direct_absorption_at_1_per_μm_eV": 3.1, "onset_above_band_gap_eV": 0.42, "onset_of_direct_absorption_at_10_per_μm_eV": 3.26, "direct_absorption_at_589_nm_per_μm": 0, "efficiency_of_an_ideal_solar_cell_0.5_μm_thick_by_direct_absorption_percent": 4.0}, "ground_state": {"method": "r²SCAN+U+rVV10", "program": "dft", "energy_above_hull_meV_per_atom": 36, "magnetic_order": "antiferromagnetic"}, "notes_on_the_results": {"notes": ["Every transition is moved up by 0.64 eV, which makes the least direct gap 2.68 eV, as in HSE06. That is also its band gap.", "The transition across r²SCAN+U+rVV10's least direct gap is weak: its Kane energy 2|p|²/m is 0.02 eV, as a mean over polarisations (0.04 across c and 0.00 along c). The first transition at that point whose mean Kane energy is 1 eV or more lies 0.49 eV higher.", "Direct absorption that is under 1 per μm, but can still matter in a thick piece, begins at the least direct gap of 2.68 eV.", "The polarisations' onsets lie close together: their spread, from where one reaches 1 per μm to where all do, is 0.07 eV.", "Up to 10 eV, the mean ε₂, smoothed by 0.1 eV, has peaks of 2.7 at 4.4 eV, 2.4 at 6.1 eV and 4.8 at 8.0 eV.", "The mean index rises by 0.1044 from 656 to 486 nm, for an Abbe number of 11.2, which doesn't count, since the crystal absorbs at or near those wavelengths.", "Sunlight (AM1.5G) offers 4.2 mA/cm² above the band gap of 2.68 eV, of which a film 500 nm thick on a mirror, with no reflection at its front, absorbs 1.8. With only the radiative loss of a perfect absorber with that gap, a film's efficiency would be 4.0%.", "The order of its spins splits polarisations that the given structure makes alike, so the spread of the onsets is unsure, and the birefringence may owe something to that order."]}, "run_times": {"this_property": ["HSE06 single point with band energies (20 atoms, 18 k-points, bands at 7 k-points, spin-polarised): 8.8 min on 16 vCPUs (Intel Xeon).", "r²SCAN+U+rVV10 single point with independent-particle optics (20 atoms, 100 k-points, 184 bands, k·p interpolation between the k-points, spin-polarised): 4.5 min on 16 vCPUs (Intel Xeon).", "r²SCAN+U+rVV10 single point with independent-particle optics (20 atoms, 100 k-points, 1 k-point for the optics, 45 empty bands, spin-polarised): 3.2 min on 16 vCPUs (Intel Xeon).", "Together these used 4.4 vCPU-hours."]}}